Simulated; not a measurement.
{"formula": "Ti4VFe3", "space_group": "P4/mmm", "property": "relaxed structure and formation energy", "method": {"name": "r²SCAN", "program": "dft", "known_error": "On magnetic metals in our tests, it missed measured formation enthalpies by 0.08 eV per atom and volumes by 2% on average. Its competing phases and elements may have used any of our builds. Put on one zero, their energies agreed within 0.13 meV per atom in nine of ten, but about one magnetic run in fifty ended in another state."}, "notes": ["A learned potential took the relaxation's first steps, and DFT finished it. No distortion of lower symmetry was looked for, except any that an order of spins or orbitals brings, so the crystal may be unstable against one.", "The hull is built from a list of measured and predicted phases of these elements, in the same method. Most of those were relaxed by a learned potential and then loosely by DFT, which in a few left the potential's cell as it was.", "In our tests the cohesive energies of 22 transition metals missed by 0.4 eV per atom on average, and a compound carries its elements' errors in proportion.", "The states at the Fermi level are averaged over about 0.1 eV.", "A label such as Ti1 counts that element's sites, in the structure's order.", "The formation energy is relative to ω-Ti (lower in r²SCAN than its usual form), bcc V and ferromagnetic bcc Fe.", "Our list of phases has no other structure of this formula, so none was compared.", "r²SCAN puts the magnetic metals Cr, Fe and Co too low in energy beside many of their compounds, so one that has been made can seem unstable, most of all where that element is among its competing phases. In our tests, the formation energies of CoSb, Co₂P, Zr₂Co, HfCo₂, FeGe, FeSi and Cr₃Si lay about 0.1 to 0.2 eV per atom above measured ones, but those of Pt's alloys with Cr or Fe (CrPt₃, FePt, FePt₃ and Fe₃Pt) lay about as far below.", "r²SCAN can give a metal moments that are too large, or that the real one lacks, and can choose the wrong order."], "structure": {"cell": {"a": 2.974, "c": 12.168}, "sites": [["Ti", "2g", 0, 0, 0.1398], ["Ti", "2g", 0, 0, 0.3799], ["V", "1c", 0.5, 0.5, 0], ["Fe", "1d", 0.5, 0.5, 0.5], ["Fe", "2h", 0.5, 0.5, 0.2592]], "relaxed_in": "r²SCAN", "before_relaxation": {"source": "a calculated one from the Alexandria database", "space_group": "P4/mmm", "cell": {"a": 2.96, "c": 12.258}, "sites": [["Ti", "2g", 0, 0, 0.1385], ["Ti", "2g", 0, 0, 0.3793], ["V", "1c", 0.5, 0.5, 0], ["Fe", "1d", 0.5, 0.5, 0.5], ["Fe", "2h", 0.5, 0.5, 0.2599]]}}, "values": {"formation_energy_eV_per_atom": -0.161, "energy_above_hull_meV_per_atom": 14, "cohesive_energy_eV_per_atom": 4.84, "band_gap_eV": 0.0, "states_at_fermi_level_per_eV_per_atom": 0.53, "unenhanced_sommerfeld_coefficient_mJ_per_K2_per_mol_of_atoms": 1.25, "density_g_per_cm3": 6.33, "volume_Å3_per_atom": 13.45, "magnetic_order": "antiferromagnetic", "kind_of_order_is_decided_in_this_method": true, "net_moment_μB_per_formula_unit": 0.0, "dimensions_of_bonding": 3, "is_polar": false, "nearest_neighbours_Å": {"Ti–Fe": 2.56, "Ti–V": 2.7}, "neighbours": {"Ti1": "4 Fe at 2.56 Å, 4 V at 2.70 Å and 6 Ti (1 at 2.92, 4 at 2.97 and 1 at 3.40 Å)", "Ti2": "8 Fe (4 at 2.56 and 4 at 2.57 Å) and 6 Ti (2 at 2.92 and 4 at 2.97 Å)", "V": "8 Ti at 2.70 Å and 4 V at 2.97 Å", "Fe1": "8 Ti at 2.56 Å and 6 Fe (2 at 2.93 and 4 at 2.97 Å)", "Fe2": "8 Ti (4 at 2.56 and 4 at 2.57 Å) and 5 Fe (1 at 2.93 and 4 at 2.97 Å)"}, "shortest_distances_of_other_pairs_Å": {"V–Fe": 3.15}, "lowest_mixture_of_other_formulas": [{"formula": "TiFe", "space_group": "Pm-3m", "share_of_atoms": 0.75, "formation_energy_eV_per_atom": -0.228, "structure_is_from": "the Materials Project"}, {"formula": "TiV2", "space_group": "I4/mmm", "share_of_atoms": 0.188, "formation_energy_eV_per_atom": -0.016, "structure_is_from": "Alexandria"}, {"formula": "Ti", "share_of_atoms": 0.062}], "energy_above_that_mixture_meV_per_atom": 14}, "notes_on_the_results": {"notes": ["The relaxed crystal is itself among the listed phases, one from Alexandria."]}, "run_times": {"relaxation_and_ground_state": ["The learned potential PET-OMat, first guess at the structure, which DFT may not use (8 atoms): 9 s on 4 vCPUs (AMD EPYC).", "r²SCAN single point, 16 runs: from 6 s (8 atoms, 400 k-points, light settings) to 71 s (16 atoms, 196 k-points, spin-polarised, light settings) on 4 vCPUs (Intel Xeon), summing to 7.9 min.", "r²SCAN single point, 4 runs (16 atoms, spin-polarised): from 17 s (200 k-points, light settings) to 84 s (392 k-points) on 16 vCPUs (Intel Xeon), summing to 3.3 min.", "r²SCAN relaxation (8 atoms, 324 k-points, 5 steps): 11 s on 4 vCPUs (Intel Xeon).", "r²SCAN relaxation, 8 runs: from 23 s (16 atoms, 243 k-points, spin-polarised, 5 steps) to 2.5 min (16 atoms, 144 k-points, spin-polarised, 11 steps) on 16 vCPUs (Intel Xeon), summing to 7.9 min.", "r²SCAN single point, 5 runs (spin-polarised, light settings): from 41 s (8 atoms, 507 k-points) to 10 min (16 atoms, 200 k-points) on 4 vCPUs (Intel Xeon), summing to 15 min.", "r²SCAN relaxation (16 atoms, 144 k-points, spin-polarised, 8 steps): 3.6 min on 16 vCPUs (Intel Xeon).", "r²SCAN single point with band energies (16 atoms, 392 k-points, bands at 121 k-points, spin-polarised): 68 s on 16 vCPUs (Intel Xeon).", "Together these used 5.8 vCPU-hours."]}}